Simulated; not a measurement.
{"formula": "La3Ru", "space_group": "Pnma", "property": "optical response and colour of a metal", "method": {"name": "r²SCAN", "program": "dft", "known_error": "In our tests on 21 metals, its reflectance near 633 nm missed the measured one by 4 percentage points in the median, but by 19 to 28 in copper, TiN and AuAl₂, and in an earlier test by 38 in VN."}, "notes": ["The spectrum is that of independent particles, without local fields or spin–orbit coupling. The free electrons' damping isn't calculated, but taken as 0.1 eV. The transitions between bands are smeared by 0.1 eV, and their lifetimes, which would smooth peaks and dips, are left out.", "A reflectance is a flat surface's at normal incidence, and the colour is that of its mirror reflection in daylight. They and ε are means over polarisations. The film is free-standing and has that mean ε, and the sunlight is AM1.5G. The sphere is far smaller than the wavelength, and a value for a range is a mean over photon energy.", "r²SCAN misplaces the f levels of La, so the transitions from or to them are unreliable.", "The lowest plasmon is taken as the first energy at which ε₁ rises through zero with an ε₂ under 2, or under 5 if that zero is sharp. The strongest peak of energy loss can lie far higher. Over 8 eV ε₁ often grazes zero, so the plasmon can be many eV wide, and another zero could have counted. Its energy hasn't been tested against measurement."], "structure": {"cell": {"a": 7.256, "b": 10.032, "c": 6.846}, "sites": [["La", "4c", 0.0735, 0.25, 0.1301], ["La", "8d", 0.1567, 0.0652, 0.672], ["Ru", "4c", 0.3733, 0.25, 0.9517]], "relaxed_in": "r²SCAN", "starting_structure": "a calculated one from the Materials Project"}, "values": {"unscreened_plasma_energy_of_free_electrons_eV": 1.82, "least_unscreened_plasma_energy_over_polarisations_eV": 1.76, "polarisation_of_plasmon_and_onset": "none, as they are those of the mean ε", "lowest_plasmon_eV": 10.11, "interband_onset_eV": null, "reflectance_percent": {"450 nm": 56, "550 nm": 58, "633 nm": 58, "650 nm": 59}, "permittivity_at_633_nm": {"ε1": -3.9, "ε2": 22}, "interband_ε2": {"0.5 eV": 92, "0.75 eV": 57, "1 eV": 45, "1.25 eV": 36, "1.5 eV": 28, "2 eV": 21, "3 eV": 13, "5 eV": 5.7}, "plasmonic_quality_−ε1/ε2_at_633_nm": 0.18, "colour_CIELAB": {"L*": 81, "a*": -1, "b*": 2, "C*": 2}, "sunlight_absorbed_by_an_opaque_piece_percent": 39, "daylight_through_a_10_nm_film_percent": 22, "width_of_hyperbolic_range_eV": 0.0, "absorption_of_a_small_sphere_in_water_um2_per_um3": {"400 to 700 nm": 16, "700 to 1350 nm": 4.7}, "mean_interband_ε2_from_800_to_2500_nm": 47}, "ground_state": {"method": "r²SCAN", "program": "dft", "energy_above_hull_meV_per_atom": 25, "magnetic_order": "none", "kind_of_order_is_decided_in_this_method": false}, "notes_on_the_results": {"notes": ["The free electrons' plasma energy is 1.82 eV (1.9 along a, 1.9 along b and 1.8 along c). With the transitions between bands, the lowest plasmon lies at 10.11 eV, where the mean ε₁ rises through zero and ε₂, with the free electrons' part, is 0.78.", "The mean ε₂ of the transitions between bands is already over 1 at 0.3 eV, the lowest energy that is looked at, so no onset is given. A clear window, in which it stays under 1 just above the plasmon, is looked for only where the plasmon lies under 5 eV.", "At 633 nm, by axis, ε is −9.0 + 25i along a, −1.1 + 22i along b and −1.4 + 18i along c. Depending on the polarisation, it reflects 65% along a, 56% along b and 54% along c, a contrast of 11 points.", "The absorption of a small sphere of it in water has no strong, clear peak between 0.5 and 5 eV, but rises to 92 μm² per μm³ by 5 eV. The sphere's plasmon needs ε₁ near −3.5 and a small ε₂.", "From 0.3 eV, the lowest energy that is looked at, to 0.46 eV, ε₁ is negative for one polarisation and positive for another, and that is the widest of several such stretches. But to count as hyperbolic it has to be larger in size than ε₂ in both, and no such range is 0.05 eV wide. Within that stretch it comes nearest at 0.31 eV, where ε is 26 + 179i along a, −24 + 151i along b and −15 + 172i along c."]}, "run_times": {"this_property": ["r²SCAN single point with independent-particle optics (16 atoms, 144 k-points, 298 empty bands): 61 min on 16 vCPUs (AMD EPYC)."]}}